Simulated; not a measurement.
{"formula": "Nb5S2", "space_group": "C2/c", "property": "orbital make-up of the electronic states", "method": {"name": "r²SCAN, with Löwdin's projections of the states", "program": "our DFT code", "known_error": "In our tests on 61 crystals, our DFT code and VASP agreed within 0.05 eV on a centre and 1 point on a share nine times in ten, but another choice of orbitals often changes a share by 10 to 60% of itself, and typically moves a centre by 0.1 eV, or by 0.3 for an early metal's d and 0.7 for a metal's p."}, "notes": ["Our DFT code projects the states on free atoms' orbitals, made orthogonal by Löwdin's method, and our own script averages over energy, so counts and shares are approximate.", "A shell's centre is the mean energy of the middle 80% of its filled states, over all its element's atoms, and its marks are the means around their 10% and 90% points. Its count includes its share of the bonds, so a formally empty shell has one too.", "Energies are from the Fermi level, and states are counted down to −17 eV. A shell may have gaps between its marks, so its centre is a mean and needn't be a level. Weight in a distant band can pull a mark far out, and the centre too.", "Densities of states are of both spins, and are converged to about 5%, except beside narrow peaks and in dips. Those at the Fermi level are averaged over about 0.1 eV, so beside a steep edge they take in its tail.", "The rest of the states lies in shells that aren't named, such as most elements' outer s, or in no orbital, as between the atoms. Most metals' empty p shells aren't projected on, so their neighbours' counts and shares take in part of that weight."], "structure": {"cell": {"a": 13.886, "b": 5.568, "c": 5.972, "beta": 95.3}, "sites": [["Nb", "4e", 0, 0.0932, 0.25], ["Nb", "8f", 0.0924, 0.4243, 0.918], ["Nb", "8f", 0.2247, 0.1316, 0.2769], ["S", "8f", 0.1132, 0.173, 0.5855]], "relaxed_in": "r²SCAN", "starting_structure": "a calculated one from the Alexandria database"}, "values": {"filled_shells": {"Nb 4d": {"electrons_per_atom": 4.3, "centre_eV": -2.47, "lower_mark_eV": -7.1, "upper_mark_eV": -0.6}, "S 3p": {"electrons_per_atom": 4.2, "centre_eV": -6.73, "lower_mark_eV": -7.8, "upper_mark_eV": -4.8}}, "states_at_the_fermi_level_per_eV_per_atom": 0.68, "mean_states_per_eV_per_atom_in_ranges_from_the_fermi_level": {"−1.5 to 0 eV": 0.75, "−0.3 to 0 eV": 0.59, "0 to 0.3 eV": 0.72, "0 to 1.5 eV": 0.78}, "shares_at_the_fermi_level_percent": {"Nb 4d": 89, "S 3p": 3, "the rest": 8}, "states_at_the_fermi_level_per_eV_per_atom_of_its_element": {"Nb 4d": 0.85, "S 3p": 0.072}}, "ground_state": {"method": "r²SCAN", "program": "our DFT code", "energy_above_hull_meV_per_atom": 111, "magnetic_order": "none"}, "notes_on_the_results": {"notes": ["Within 1.5 eV of the Fermi level the density of states, per eV and atom and averaged over about 0.1 eV, is highest (1.07) at −1.10 eV. Within 1.5 eV of the Fermi level it is lowest (0.53) at −0.75 eV."]}, "run_times": {"this_property": ["Our DFT code, r²SCAN single point with density of states (14 atoms, 294 k-points, 1,859-point k-mesh for the density of states): 63 s on 16 vCPUs (AMD EPYC)."]}}